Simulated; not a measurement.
{"formula": "Zr4C2Bi", "space_group": "R-3m", "property": "Bader charges", "method": {"name": "r²SCAN, with Bader's analysis of the density", "program": "our DFT code", "known_error": "In our tests on over 100 crystals, our DFT code's and VASP's mean charges of an element differed by 0.01 e in the median, and by about 0.3 e at most, in perchlorates, where our DFT code's match a calculation with all the electrons."}, "notes": ["Sites are numbered by element in the order of the structure's list, and are given only where an element's atoms differ by 0.05 e or more.", "A Bader charge is not an oxidation state: in a salt it's usually smaller, and in an alloy it also counts how the atoms share the space.", "Our own script averages the atoms' charges, and gives any maximum of the density on a bond between two like atoms of a non-metal or metalloid to those atoms.", "Electrons between the atoms, as in an electride, count as an atom's unless the density has a maximum there.", "The values leave out spin–orbit coupling."], "caution": "The crystal's structure or ground state is in some doubt; see the notes after the results.", "values": {"mean_charges_e": {"Zr": 1.34, "C": -2.24, "Bi": -0.89}, "charges_of_unlike_sites_e": {"Zr1": 1.09, "Zr2": 1.6}, "mean_basin_volumes_Å3": {"Zr": 16.7, "C": 15.3, "Bi": 30.5}}, "structure": {"cell": {"a": 3.411, "c": 38.128}, "sites": [["Zr", "6c", 0, 0, 0.1296], ["Zr", "6c", 0, 0, 0.268], ["C", "6c", 0, 0, 0.4292], ["Bi", "3a", 0, 0, 0]], "relaxed_in": "r²SCAN", "starting_structure": "a calculated one from the Alexandria database"}, "ground_state": {"method": "r²SCAN", "program": "our DFT code", "energy_above_hull_meV_per_atom": 95, "magnetic_order": "ferromagnetic", "kind_of_order_is_decided_in_this_method": false}, "notes_on_the_results": {"notes": ["The remaining notes are on the crystal's structure and ground state.", "The magnetic order is undecided, since a rougher run with opposed spins, which are slight within the atomic spheres, ended near or below parallel spins and wasn't followed up. DFT often gives a metal weak moments that the real one lacks, so this one's may not be real."]}, "run_times": {"this_property": ["Our DFT code, r²SCAN single point with Bader charges (7 atoms, 675 k-points, spin-polarised): 79 s on 4 vCPUs (Intel Xeon)."]}}